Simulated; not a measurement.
{"formula": "RbOs2O6", "space_group": "Fd-3m", "property": "relaxed structure and ground state", "method": {"name": "PBE+D3", "program": "dft", "in_general": "The crystal is relaxed with density functional theory in a plane-wave PAW code, using PBE+D3, with spin. That is PBE, a GGA functional, with the D3(BJ) correction for dispersion forces. DFT starts from a learned potential's guess (PET-MAD or PET-OMat) where that lies near the starting structure, and from the starting structure too where the guess goes far. A few collinear magnetic orders are tried wherever a moment survives, and the relaxation keeps the starting symmetry unless such an order lowers it. All this is at 0 K, for perfectly ordered crystals, without zero-point energy, spin–orbit coupling or a Hubbard U."}, "values": {"volume_Å3_per_atom": 14.58, "density_g_per_cm3": 7.11, "formation_energy_eV_per_atom": -1.235, "band_gap_eV": 0.0, "magnetic_order": "none"}, "structure": {"origin_choice": 2, "cell": {"a": 10.163}, "sites": [["Rb", "8a", 0.125, 0.125, 0.125], ["Os", "16d", 0.5, 0.5, 0.5], ["O", "48f", 0.4347, 0.125, 0.125]], "relaxed_in": "PBE+D3", "starting_structure": "a measured one from the Crystallography Open Database", "before_relaxation": {"space_group": "Fd-3m", "origin_choice": 2, "cell": {"a": 10.114}, "sites": [["Rb", "8a", 0.125, 0.125, 0.125], ["Os", "16d", 0.5, 0.5, 0.5], ["O", "48f", 0.4332, 0.125, 0.125]]}}, "measured": ["Measured at 300 K: a = 10.114 Å (Galati et al., Journal of Materials Chemistry, 2006; COD 7202515). The relaxed volume is 1.5% larger. In the measured cell, the relaxed fractional coordinates put every atom within 0.02 Å of its measured place."], "notes_on_the_results": {"notes": ["Relaxed RbOs₂O₆: space group Fd-3m, 18 atoms in the primitive cell, 14.58 Å³ per atom, 7.11 g/cm³", "Neighbours: Rb has 18 O (6 at 3.15 and 12 at 3.64 Å). Os has 6 O at 1.92 Å [OsO₆ octahedron]. O has 2 Os at 1.92 Å (139° apart) and 3 Rb (1 at 3.15 and 2 at 3.64 Å). The shortest Os–Os distance is 3.59 Å.", "Formation energy: −1.235 eV per atom, from bcc Rb (space group Im-3m), hcp Os (space group P6_3/mmc) and O₂ molecules.", "Magnetism: no moments. No lower state came from starting with parallel or opposed spins.", "Band gap (PBE+D3): none, as the valence and conduction bands overlap, by at least 0.52 eV. The density of states at the Fermi level, averaged over about 0.1 eV, is 0.30 per eV per atom."]}, "run_times": {"this_calculation": ["PBE+D3 single point, 9 runs: from 8 s (18 atoms, 4×4×4 k-mesh, spin-polarised, light settings) to 57 s (36 atoms, 32 k-points, spin-polarised, light settings) on 4 vCPUs (Intel Xeon), summing to 3.9 min.", "PBE+D3 relaxation (18 atoms, 6×6×6 k-mesh, 5 steps): 43 s on 4 vCPUs (Intel Xeon).", "PBE+D3 single point with band energies, 3 runs (18 atoms, 6×6×6 k-mesh): from 17 s (bands at 6 k-points) to 36 s (bands at 47 k-points) on 4 vCPUs (Intel Xeon), summing to 73 s.", "PBE+D3 single point with band energies (18 atoms, 6×6×6 k-mesh, bands at 109 k-points): 6 s on 16 vCPUs (AMD EPYC).", "s-dftd3, D3 dispersion energies at several volumes (18 atoms): 1 s on 4 vCPUs (AMD EPYC).", "Together these used 25 vCPU-minutes."]}}